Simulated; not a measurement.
{"formula": "Ba(OH)I", "space_group": "Pnma", "property": "band gap", "method": {"name": "HSE06, without phonons or spin–orbit coupling, but for the values that name the coupling", "program": "dft"}, "notes": ["The change that spin–orbit coupling makes to the gap is from HSE06 made self-consistent with it."], "structure": {"cell": {"a": 7.981, "b": 4.481, "c": 11.002}, "sites": [["Ba", "4c", 0.1884, 0.25, 0.0813], ["O", "4c", 0.3676, 0.25, 0.4646], ["H", "4c", 0.285, 0.25, 0.4005], ["I", "4c", 0.4695, 0.25, 0.8195]], "relaxed_in": "r²SCAN+rVV10", "starting_structure": "a calculated one from the Materials Project"}, "values": {"band_gap_eV": 5.27, "gap_type": "direct", "valence_top_at": "Γ", "conduction_bottom_at": "Γ", "least_direct_gap_eV": 5.27, "band_gap_with_spin_orbit_eV": 4.95, "least_direct_gap_with_spin_orbit_eV": 4.95}, "ground_state": {"method": "r²SCAN+rVV10", "program": "dft", "energy_above_hull_meV_per_atom": 0, "band_gap_eV": 4.71, "band_gap_with_spin_orbit_eV": 4.43, "magnetic_order": "none"}, "notes_on_the_results": {"on_the_method": {"known_error": "In our tests on crystals other than halides to which it gave 4 to 6 eV, HSE06 missed 14 measured band gaps by 0.4 eV on average, nearly always too narrow, and 28 edges of absorption by as much, either way."}}, "run_times": {"this_property": ["HSE06 single point with band energies (16 atoms, 20 k-points, bands at 7 k-points): 40 s on 16 vCPUs (AMD EPYC).", "HSE06 single point (16 atoms, 18 k-points): 11 s on 16 vCPUs (AMD EPYC).", "HSE06+SOC single point (16 atoms, 18 k-points): 79 s on 16 vCPUs (AMD EPYC).", "Together these used 35 vCPU-minutes."]}}